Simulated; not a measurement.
{"formula": "LaTiO3", "space_group": "Pm-3m", "property": "core-level shift in X-ray photoemission", "of": {"line": "La 3d", "reference": "fcc lanthanum, in space group 225"}, "method": {"name": "r²SCAN without a U or spin–orbit coupling, with a core electron lifted to the Fermi level on one atom in a supercell of 40 atoms, and the valence electrons relaxed (ΔSCF). Our own script subtracts the reference crystal's result", "program": "VASP 6.6.1", "known_error": "We have set no line of La against a measurement, and it may miss by more than other elements' did. Our only tests on magnets were ten lines of Fe, Co, Ni, NiO, Co₃Sn₂S₂, CuBi₂O₄ and VN (to which r²SCAN gives moments), of which divalent Cu's lay 1.5 eV below the measured one, and the others from 0.7 below to 0.4 above, while in ionic oxides without moments most lines were about 1 eV too high."}, "notes": ["A real line of La is often split, since a hole can change the filling of the f shell or couple to it, and this gives only one energy for it. The shell needn't screen the hole here as it does in the reference, which can itself shift the line by 1 eV or more. In our tests, a second code's shift was 0.7 eV lower than VASP's for La in LaN, and 1.2 for Ce in CeO₂.", "A positive shift is a higher binding energy than the reference's. The initial-state part is from the level's depth in the ground state, and the screening part is positive where the hole is screened less well than in the reference. Satellites, vibrations and surfaces are left out.", "The level's depth is from the crystal's own cell, and the screening part from two runs of the supercell with the same settings, with the hole and without. There the hole's atom is a species of its own, and the others may have softer PAW files.", "The reference was calculated at its structure as relaxed in r²SCAN.", "The remaining notes are on the crystal's structure and ground state.", "A real form can lie above another if it is made at high pressure or temperature. DFT can also misrank two forms, as r²SCAN puts rutile above anatase, and hcp Co above bcc.", "r²SCAN+U can choose the wrong magnetic order, or give one to a crystal that really has none.", "A U can give moments to a compound with one d electron that really has none, as it does the metal SrVO₃, and VO₂, whose ions really pair."], "caution": "Some of these results are doubtful; see the notes after them.", "structure": {"cell": {"a": 3.946}, "sites": [["La", "1a", 0, 0, 0], ["Ti", "1b", 0.5, 0.5, 0.5], ["O", "3c", 0, 0.5, 0.5]], "relaxed_in": "r²SCAN+U (U = 1.4 eV on Ti)", "starting_structure": "a calculated one from the Materials Project"}, "values": {"binding_energy_shift_eV": null, "counted_from": "the Fermi level", "reference_counted_from": "the Fermi level"}, "ground_state": {"method": "r²SCAN+U", "program": "our DFT code", "energy_above_hull_meV_per_atom": 107, "magnetic_order": "ferromagnetic", "kind_of_order_is_decided_in_this_method": false}, "notes_on_the_results": {"notes": ["Without any hole, VASP's electrons ended with other moments, and so not in the crystal's own state. These numbers are that other state's, and aren't counted as this crystal's values.", "Only the shift is given, since we have no measured line of the reference to set a scale.", "These are the figures that aren't counted. La: 1.35 eV lower than in fcc lanthanum: +1.11 from the level's depth in the ground state, and −2.47 from the screening of the hole.", "The spins were started in the crystal's ferromagnetic order, but without its U. The reference, fcc lanthanum, is calculated with no moments allowed, so any shift includes what the moments themselves do. The hole changes its atom's valence moment from 0.0 to 1.7 μB. A real line then has satellites, and this is the energy of its best screened part.", "The remaining notes are on the crystal's structure and ground state.", "The crystal lies 107 meV per atom above another structure of this formula, a measured one (COD 1532652) in space group Pnma.", "The magnetic order is undecided, since the lowest states are too close to rank with confidence.", "The crystal comes out as a metal with its U, which suits insulators: a U favours moments, and an order of charges or orbitals that would open a gap can be missed."]}, "run_times": {"this_property": ["VASP, r²SCAN ground state with its core levels, 2 runs: 25 s (1 atom, 18×18×18 k-mesh) and 57 s (5 atoms, 1,458 k-points, spin-polarised) on 16 vCPUs.", "VASP, r²SCAN ΔSCF core-level binding energy from a ground state and a core-hole run, 2 runs: 32 min (27 atoms, 3×3×3 k-mesh) and 66 min (40 atoms, 54 k-points, spin-polarised) on 16 vCPUs (AMD EPYC).", "Together these used 27 vCPU-hours.", "Its runs, timed or not, include those on its reference."]}}